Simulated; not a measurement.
{"material": "amorphous Y₀.₆Dy₀.₄O₁.₂₉N₀.₁₄ on GaN", "family": "amorphous insulators on GaN and silicon carbide", "design": {"channel": "GaN", "host": "Y", "guest": "Dy", "share": 0.4, "nitrogen": 0.1}, "what": "one cell of amorphous Y₀.₆Dy₀.₄O₁.₂₉N₀.₁₄", "formula": "Dy16Y24N6O51", "method": "Quenched from the melt with the learned potential PET-MAD, which also gave the vibrations, and relaxed with its cell in r²SCAN (our DFT code). The gap with vibrations is from one snapshot, so its difference from the gap at rest is noisy. A gap is at Γ. It passes over one filled level for every 20 anions, and up to as many empty ones that are spread over fewer than ten atoms. The optical permittivity is from r²SCAN in VASP.", "check_against_measurements": {"summary": "Barriers for holes were compared with 18 photoemission values from three groups, mostly of simple oxides on GaN. A change of insulator within one group's values was 0.63 eV off, against 1.03 eV for predicting no change, but among the metal oxides alone it was hardly better than predicting no change. Barriers for electrons failed the same check (1.6 eV off, no better than no change), and oxynitrides, the interface's own dipole and the other properties are unchecked.", "properties": {"barrier for holes": {"bar": "missed, with an error in a change of 0.63 eV, where 0.5 was allowed and predicting no change gives 1.03", "least_change_taken_as_resolved": "0.65 eV"}}, "failed": {"barrier for electrons": "an error in a change of 1.63 eV, against a bar of 0.50 and 1.60 for predicting no change"}}, "known_limit": "Against 12 measured cases on GaN and SiC, ten of this method's conduction edges were within about 0.8 eV, as often high as low. MgO's was about 3 eV too low, and that of an oxide of Al and Ti 1.5 eV too high. So a change in the barrier for electrons between insulators was no better than predicting none. Where our DFT code holds a lanthanide's 4f shell in the core, it uses pslibrary's PAW files with an added f projector. That projector was set by agreement with VASP, so a repeat in VASP isn't wholly independent.", "caveats": ["The learned potential treated Dy as Y. DFT has Dy with its 4f shell in the core, so the edges leave out any 4f levels.", "By our own rule, a cell is partly crystallised if its cations' strongest Bragg peak is over half a perfect crystal's. Glassy ones have 0.15 to 0.4 of it, and some lie between.", "The hybrid's gaps of these glasses can miss those of real films by about 2 eV either way. Silica's is 9.9 eV against a measured 8.9 (Afanas'ev and Stesmans, 2000), and MgO's barriers on GaN are 2.3 eV for holes and 0.1 for electrons, against a measured 1.2 and 2.8 (Supardan and colleagues, 2019)."], "quench_ps": 13.8, "partly_crystallised": false, "density_g_cm3": 5.97, "optical_permittivity_zz": 3.955, "gap_ev": {"r2scan": 2.7, "hse06": 3.485, "dielectric_dependent_pbe0": 4.23, "dielectric_dependent_pbe0_with_vibrations": 3.826}, "cations": {"Dy": {"anions_around": 5.625, "median_bond_angstrom": 2.246}, "Y": {"anions_around": 5.667, "median_bond_angstrom": 2.284}}, "largest_force_left_ev_angstrom": 0.029, "structure_from_learned_potential": {"lattice_angstrom": [[11.651, 0.0, 0.0], [0.0, 11.651, 0.0], [0.0, 0.0, 11.651]], "sites_fractional": [["Dy", 0.6799, 0.9479, 0.7572], ["O", 0.84, 0.3267, 0.9092], ["Dy", 0.8177, 0.1464, 0.5975], ["O", 0.8946, 0.8732, 0.5596], ["O", 0.0768, 0.4843, 0.8051], ["O", 0.8398, 0.5919, 0.6614], ["Dy", 0.6629, 0.0479, 0.1894], ["Dy", 0.3654, 0.021, 0.2856], ["Y", 0.4336, 0.3703, 0.9462], ["Dy", 0.8364, 0.7971, 0.2346], ["Y", 0.5284, 0.8086, 0.2756], ["Y", 0.9483, 0.7727, 0.7112], ["Y", 0.0069, 0.7726, 0.4435], ["O", 0.0224, 0.1646, 0.1482], ["O", 0.0619, 0.0021, 0.9542], ["O", 0.3595, 0.6501, 0.6027], ["Y", 0.0281, 0.3105, 0.5107], ["O", 0.3544, 0.4364, 0.7733], ["Dy", 0.8889, 0.4516, 0.7844], ["O", 0.0773, 0.2401, 0.9221], ["O", 0.0679, 0.9317, 0.7279], ["N", 0.8276, 0.6942, 0.3993], ["O", 0.1949, 0.1525, 0.7072], ["O", 0.8251, 0.3933, 0.1887], ["Y", 0.915, 0.0174, 0.0649], ["N", 0.5219, 0.7393, 0.8718], ["Dy", 0.465, 0.5627, 0.4682], ["Y", 0.4731, 0.8994, 0.9768], ["O", 0.3804, 0.5085, 0.3012], ["Y", 0.7213, 0.8396, 0.4897], ["O", 0.6847, 0.016, 0.5724], ["N", 0.6982, 0.2769, 0.5413], ["O", 0.602, 0.5354, 0.6115], ["O", 0.7775, 0.145, 0.0717], ["O", 0.5766, 0.3182, 0.8409], ["Dy", 0.9466, 0.538, 0.247], ["O", 0.3899, 0.1899, 0.3593], ["O", 0.0674, 0.6847, 0.5878], ["N", 0.498, 0.9715, 0.1565], ["Y", 0.3672, 0.6165, 0.1546], ["Y", 0.7732, 0.2997, 0.3535], ["O", 0.4471, 0.3807, 0.4901], ["Y", 0.1613, 0.8322, 0.2075], ["O", 0.1336, 0.9189, 0.4128], ["Dy", 0.8232, 0.7216, 0.9678], ["O", 0.6438, 0.4592, 0.339], ["O", 0.5523, 0.0337, 0.8685], ["Dy", 0.4839, 0.3451, 0.2968], ["O", 0.0434, 0.6998, 0.2695], ["O", 0.5528, 0.7249, 0.4388], ["Y", 0.1258, 0.5899, 0.9647], ["O", 0.7857, 0.8005, 0.801], ["O", 0.3043, 0.9769, 0.933], ["O", 0.3261, 0.939, 0.6692], ["O", 0.3385, 0.7871, 0.2542], ["O", 0.8208, 0.6356, 0.14], ["O", 0.7823, 0.8838, 0.0705], ["Dy", 0.0538, 0.079, 0.3182], ["O", 0.7664, 0.5649, 0.8878], ["O", 0.5475, 0.663, 0.1592], ["O", 0.6986, 0.9052, 0.3097], ["N", 0.8152, 0.0849, 0.7899], ["Y", 0.3849, 0.6228, 0.8232], ["O", 0.9121, 0.1768, 0.4203], ["Y", 0.1906, 0.325, 0.7901], ["Y", 0.1908, 0.1205, 0.0261], ["Y", 0.5539, 0.349, 0.6523], ["O", 0.9152, 0.4348, 0.4166], ["Dy", 0.1671, 0.856, 0.8826], ["Y", 0.4416, 0.8247, 0.5738], ["O", 0.2155, 0.6872, 0.8068], ["Dy", 0.5572, 0.1205, 0.4825], ["O", 0.9992, 0.7311, 0.9044], ["Dy", 0.38, 0.093, 0.7795], ["O", 0.1498, 0.1636, 0.4632], ["Dy", 0.9454, 0.3147, 0.0596], ["Y", 0.1729, 0.9983, 0.5865], ["O", 0.1812, 0.3912, 0.589], ["Y", 0.6634, 0.6554, 0.7521], ["N", 0.4481, 0.1813, 0.6269], ["O", 0.9603, 0.2706, 0.6754], ["O", 0.205, 0.0246, 0.1933], ["O", 0.9714, 0.9308, 0.2247], ["O", 0.2042, 0.7457, 0.0483], ["O", 0.0423, 0.4769, 0.094], ["Y", 0.6687, 0.5125, 0.1542], ["O", 0.3171, 0.2289, 0.92], ["O", 0.3211, 0.532, 0.9882], ["O", 0.6254, 0.1903, 0.3056], ["Y", 0.0059, 0.1114, 0.7987], ["Y", 0.1902, 0.5721, 0.6519], ["Dy", 0.7085, 0.1979, 0.9025], ["O", 0.4647, 0.9504, 0.4297], ["Y", 0.7667, 0.5413, 0.4936], ["O", 0.6116, 0.8086, 0.6431], ["O", 0.523, 0.3949, 0.1135], ["Y", 0.3102, 0.2584, 0.5233]]}, "structure_after_r2scan": {"lattice_angstrom": [[11.905, 0.271, 0.447], [0.271, 11.503, 0.008], [0.447, 0.008, 11.465]], "sites_fractional": [["Dy", 0.6666, 0.9547, 0.7638], ["O", 0.8263, 0.3544, 0.9394], ["Dy", 0.8174, 0.1195, 0.5874], ["O", 0.8739, 0.909, 0.5419], ["O", 0.0793, 0.4909, 0.8084], ["O", 0.8121, 0.5639, 0.6727], ["Dy", 0.6569, 0.0411, 0.1832], ["Dy", 0.349, 0.0566, 0.2911], ["Y", 0.4266, 0.3504, 0.952], ["Dy", 0.7561, 0.757, 0.2308], ["Y", 0.493, 0.8169, 0.2865], ["Y", 0.9399, 0.8238, 0.6981], ["Y", 0.9929, 0.7918, 0.4178], ["O", 0.0186, 0.1561, 0.1532], ["O", 0.0515, 0.0046, 0.9439], ["O", 0.35, 0.6553, 0.5961], ["Y", 0.0338, 0.3108, 0.5131], ["O", 0.3676, 0.4063, 0.7764], ["Dy", 0.8999, 0.4545, 0.7902], ["O", 0.0705, 0.2438, 0.9149], ["O", 0.069, 0.952, 0.7031], ["N", 0.8279, 0.6957, 0.3966], ["O", 0.1893, 0.161, 0.6961], ["O", 0.8328, 0.3991, 0.1929], ["Y", 0.9237, 0.0036, 0.0876], ["N", 0.5, 0.6948, 0.9164], ["Dy", 0.484, 0.5642, 0.4752], ["Y", 0.4421, 0.8812, 0.0015], ["O", 0.4297, 0.5407, 0.2977], ["Y", 0.7082, 0.8403, 0.4954], ["O", 0.6653, 0.012, 0.5777], ["N", 0.6895, 0.2533, 0.5407], ["O", 0.56, 0.5396, 0.6654], ["O", 0.7865, 0.1361, 0.0695], ["O", 0.5745, 0.2907, 0.8479], ["Dy", 0.9648, 0.5436, 0.2495], ["O", 0.4051, 0.2187, 0.3454], ["O", 0.0459, 0.7071, 0.5826], ["N", 0.487, 0.9818, 0.1679], ["Y", 0.4435, 0.6016, 0.1078], ["Y", 0.7809, 0.2991, 0.3588], ["O", 0.454, 0.3831, 0.4947], ["Y", 0.1757, 0.818, 0.2001], ["O", 0.1346, 0.9191, 0.4154], ["Dy", 0.849, 0.7403, 0.9621], ["O", 0.6553, 0.4591, 0.3808], ["O", 0.5216, 0.0054, 0.8731], ["Dy", 0.515, 0.3656, 0.294], ["O", 0.0837, 0.6762, 0.2855], ["O", 0.5529, 0.7387, 0.4468], ["Y", 0.1426, 0.5876, 0.969], ["O", 0.7742, 0.8049, 0.8053], ["O", 0.2881, 0.9665, 0.9403], ["O", 0.3091, 0.9237, 0.6991], ["O", 0.3612, 0.7725, 0.1686], ["O", 0.8573, 0.6317, 0.1246], ["O", 0.7836, 0.885, 0.0863], ["Dy", 0.0567, 0.0708, 0.3234], ["O", 0.773, 0.5801, 0.9128], ["O", 0.6089, 0.6777, 0.1704], ["O", 0.6644, 0.9144, 0.3241], ["N", 0.8149, 0.0813, 0.783], ["Y", 0.3964, 0.5957, 0.7979], ["O", 0.925, 0.181, 0.4291], ["Y", 0.1941, 0.3272, 0.7894], ["Y", 0.1789, 0.1098, 0.0234], ["Y", 0.5433, 0.339, 0.6627], ["O", 0.9232, 0.4334, 0.4178], ["Dy", 0.1665, 0.8564, 0.8561], ["Y", 0.434, 0.8228, 0.5888], ["O", 0.2277, 0.6736, 0.8066], ["Dy", 0.5668, 0.1311, 0.4767], ["O", 0.0028, 0.7474, 0.8601], ["Dy", 0.374, 0.0818, 0.7861], ["O", 0.1719, 0.1654, 0.4439], ["Dy", 0.9565, 0.3122, 0.0653], ["Y", 0.2, 0.0021, 0.5682], ["O", 0.1767, 0.4031, 0.5883], ["Y", 0.6581, 0.6552, 0.7799], ["N", 0.4381, 0.1723, 0.6232], ["O", 0.949, 0.2853, 0.6809], ["O", 0.2077, 0.0222, 0.1919], ["O", 0.9802, 0.9168, 0.2458], ["O", 0.1492, 0.7636, 0.0315], ["O", 0.0563, 0.4628, 0.0947], ["Y", 0.7219, 0.5001, 0.0813], ["O", 0.3062, 0.2187, 0.9249], ["O", 0.3235, 0.5186, 0.9884], ["O", 0.6432, 0.1986, 0.2961], ["Y", 0.0063, 0.1191, 0.7903], ["Y", 0.1704, 0.5932, 0.6466], ["Dy", 0.7272, 0.2074, 0.9085], ["O", 0.3902, 0.9354, 0.4334], ["Y", 0.7776, 0.5399, 0.4945], ["O", 0.5995, 0.8054, 0.6643], ["O", 0.5436, 0.4189, 0.0959], ["Y", 0.3154, 0.2704, 0.5193]]}, "run_times": ["r²SCAN and HSE06 on the channel's crystal in our DFT code (4 atoms): 11 s on 16 vCPUs (Intel Xeon).", "melt, quench and vibrations of the glass with PET-MAD, 6 runs (97 atoms): 1,072 to 1,913 s each on 4 vCPUs (AMD EPYC, Intel Xeon).", "r²SCAN relaxation of the glass in our DFT code, 6 runs (97 atoms): 138 to 640 s each on 16 vCPUs (AMD EPYC, Intel Xeon).", "levels of the glass in our DFT code, once with HSE06 and twice with dielectric-dependent PBE0, 6 runs (97 atoms): 222 to 451 s each on 16 vCPUs (AMD EPYC, Intel Xeon).", "melt and quench of the insulator on the channel with PET-MAD, 10 runs (281 atoms): 1,366 to 1,872 s each on 16 vCPUs (AMD EPYC, Intel Xeon).", "r²SCAN relaxation of the stack in our DFT code, 10 runs (371 atoms): 379 to 1,293 s each on 16 vCPUs (AMD EPYC, Intel Xeon)."]}